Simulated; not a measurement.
{"formula": "Nb2CoB2", "space_group": "Cmmm", "property": "Bader charges", "method": {"name": "r²SCAN, with Bader's analysis of the density", "program": "our DFT code", "known_error": "In our tests on over 100 crystals, our DFT code's and VASP's mean charges of an element differed by 0.01 e in the median, and by about 0.3 e at most, in perchlorates, where our DFT code's match a calculation with all the electrons."}, "notes": ["A Bader charge is not an oxidation state: in a salt it's usually smaller, and in an alloy it also counts how the atoms share the space.", "Our own script averages the atoms' charges, and gives any maximum of the density on a bond between two like atoms of a non-metal or metalloid to those atoms.", "Electrons between the atoms, as in an electride, count as an atom's unless the density has a maximum there.", "The remaining notes are on the crystal's structure and ground state.", "r²SCAN puts the magnetic metals Cr, Fe and Co too low in energy beside many of their compounds, so one that has been made can seem unstable, most of all where that element is among its competing phases.", "r²SCAN can give a metal moments that are too large, or that the real one lacks, and can choose the wrong order."], "caution": "The crystal's structure or ground state is in some doubt; see the notes after the results.", "values": {"mean_charges_e": {"Nb": 1.24, "Co": -0.52, "B": -0.98}, "mean_basin_volumes_Å3": {"Nb": 12.6, "Co": 13.8, "B": 9.0}}, "structure": {"cell": {"a": 3.066, "b": 11.369, "c": 3.273}, "sites": [["Nb", "4i", 0, 0.1356, 0], ["Co", "2c", 0.5, 0, 0.5], ["B", "4j", 0, 0.2912, 0.5]], "relaxed_in": "r²SCAN", "starting_structure": "a calculated one from the Open Quantum Materials Database"}, "ground_state": {"method": "r²SCAN", "program": "our DFT code", "energy_above_hull_meV_per_atom": 18, "magnetic_order": "antiferromagnetic", "kind_of_order_is_decided_in_this_method": false}, "notes_on_the_results": {"notes": ["The remaining notes are on the crystal's structure and ground state.", "The magnetic order is undecided, since the lowest states are too close to rank with confidence.", "A non-collinear magnetic order, of which none was calculated, is likely to be lower."]}, "run_times": {"this_property": ["Our DFT code, r²SCAN single point with Bader charges (20 atoms, 480 k-points, spin-polarised): 54 s on 16 vCPUs (Intel Xeon)."]}}